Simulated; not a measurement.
{"formula": "ThIr3B2", "space_group": "P6/mmm", "property": "magnetic moments under pressure", "method": {"name": "r²SCAN, from cells of slightly less and more volume with the shape and atoms relaxed, at 0 K", "program": "dft", "known_error": "In our tests of r²SCAN on three strongly magnetic metals, the net moment's fall with pressure was within 12% of the measured one in two of them, but three times too small in YFe₂, and in 29 crystals whose d ln m/d ln V was 1 or more, another meta-GGA found no magnetic order in half, and typically differed by a factor of two in the rest."}, "notes": ["The values leave out spin–orbit coupling.", "The remaining notes are on the crystal's structure and ground state.", "A real form can lie above another if it is made at high pressure or temperature. DFT can also misrank two forms, as r²SCAN puts rutile above anatase, and hcp Co above bcc."], "caution": "The crystal's structure or ground state is in some doubt; see the notes after the results.", "values": {"log_moment_slope_with_log_volume": null, "hydrostatic_bulk_modulus_GPa": 267}, "structure": {"cell": {"a": 5.467, "c": 3.231}, "sites": [["Th", "1a", 0, 0, 0], ["Ir", "3g", 0.5, 0, 0.5], ["B", "2c", "1/3", "2/3", 0]], "relaxed_in": "r²SCAN", "starting_structure": "a measured one from the Crystallography Open Database"}, "ground_state": {"method": "r²SCAN", "program": "dft", "energy_above_hull_meV_per_atom": 23, "magnetic_order": "antiferromagnetic", "kind_of_order_is_decided_in_this_method": false}, "notes_on_the_results": {"notes": ["With 2% less and more volume (steps of 0.02 in ln V), and the shape and atoms relaxed, in the same magnetic order, the pressure changes by +5.58 and −5.11 GPa, which is a bulk modulus of 267 GPa. Each 1% of volume changes a by 0.29% and c by 0.42%.", "The moments are too weak for a slope, at 0.039 μB per atom. From the squeezed cell to the stretched one, the integral of the spin density's size is 0.040, 0.039 and 0.039 μB per atom.", "The remaining notes are on the crystal's structure and ground state.", "The crystal lies 23 meV per atom above another structure of this formula, one from our own calculations in space group Ama2.", "The magnetic order is undecided, since the lowest states are too close to rank with confidence. Only some starts reach its moments, and DFT often gives such a metal moments that the real one lacks, so this one's may not be real."]}, "run_times": {"this_property": ["r²SCAN relaxation in a fixed cell, 6 runs (12 atoms, 528 k-points, spin-polarised): from 21 s (1 step) to 47 s (3 steps) on 16 vCPUs (AMD EPYC), summing to 3.1 min."]}}